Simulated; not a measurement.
{"formula": "BiCdSe2Br", "space_group": "C2/m", "property": "relaxed structure and formation energy", "method": {"name": "r²SCAN+rVV10", "program": "dft"}, "notes": ["A learned potential took the relaxation's first steps, and DFT finished it. No distortion of lower symmetry was looked for, except any that an order of spins or orbitals brings, so the crystal may be unstable against one.", "The values with spin–orbit coupling rest on a further run, with no atom moved. All the others leave it out. In our tests on four compounds of Pb, formation energies lay 0.12 eV per atom below measured enthalpies on average without the coupling, and 0.03 below with it.", "The hull is built from a list of measured and predicted phases of these elements, in the same method. Most of those were relaxed by a learned potential and then loosely by DFT, which in a few left the potential's cell as it was.", "Without spin–orbit coupling, which lowers free atoms of Tl, Pb, Bi and Po, the cohesive energy is too high.", "A label such as Cd1 counts that element's sites, in the structure's order.", "Without spin–orbit coupling, the gap in r²SCAN+rVV10 of a compound of Pb, Bi or Po can be far wider than the real one, as it is in PbTe and Bi₂Te₃.", "With spin–orbit coupling a gap in r²SCAN+rVV10 is usually too narrow, so it needn't be nearer the real one than the gap without."], "values": {"formation_energy_eV_per_atom": -0.684, "energy_above_hull_meV_per_atom": 0, "cohesive_energy_eV_per_atom": 2.84, "band_gap_eV": 1.66, "gap_is_direct": true, "least_direct_gap_eV": 1.66, "density_g_per_cm3": 6.82, "volume_Å3_per_atom": 27.23, "magnetic_order": "none", "formation_energy_with_spin_orbit_eV_per_atom": -0.631, "band_gap_with_spin_orbit_eV": 1.3, "least_direct_gap_with_spin_orbit_eV": 1.3, "dimensions_of_bonding": 3, "is_polar": false, "nearest_neighbours_Å": {"Cd–Se": 2.7, "Bi–Se": 2.74, "Cd–Br": 2.83}, "neighbours": {"Bi": "5 Se (1 at 2.74, 2 at 2.83 and 2 at 3.09 Å)", "Cd1": "2 Se at 2.72 Å and 4 Br at 2.83 Å [CdSe₂Br₄ octahedron, angles 87 to 93°]", "Cd2": "6 Se (2 at 2.70 and 4 at 2.86 Å) [CdSe₆ octahedron, angles 85 to 95°]", "Se1": "2 Cd at 2.70 and 2.72 Å and 2 Bi at 2.83 Å", "Se2": "3 Bi (1 at 2.74 and 2 at 3.09 Å) and 2 Cd at 2.86 Å", "Br": "2 Cd at 2.83 Å (93° apart)"}, "lowest_mixture_of_other_formulas": [{"formula": "Bi2Se3", "space_group": "R-3m", "share_of_atoms": 0.5, "formation_energy_eV_per_atom": -0.439, "structure_is_from": "the Materials Project"}, {"formula": "CdBr2", "space_group": "P6_3mc", "share_of_atoms": 0.3, "formation_energy_eV_per_atom": -1.048, "structure_is_from": "the Materials Project"}, {"formula": "CdSe", "space_group": "P6_3mc", "share_of_atoms": 0.2, "formation_energy_eV_per_atom": -0.726, "structure_is_from": "the Materials Project"}], "energy_above_that_mixture_meV_per_atom": -5}, "measured": ["Measured on CdBiSe2Br (Pnma): volume 27.14 Å³/atom (293 K, diffraction)."], "structure": {"cell": {"a": 13.326, "b": 4.122, "c": 9.916, "beta": 90.33}, "sites": [["Bi", "4i", 0.2773, 0, 0.3013], ["Cd", "2a", 0, 0, 0], ["Cd", "2c", 0, 0, 0.5], ["Se", "4i", 0.082, 0, 0.7495], ["Se", "4i", 0.3579, 0, 0.556], ["Br", "4i", 0.3641, 0, 0.9272]], "relaxed_in": "r²SCAN+rVV10", "before_relaxation": {"source": "a calculated one from the Alexandria database", "space_group": "C2/m", "cell": {"a": 13.702, "b": 4.177, "c": 10.081, "beta": 90.34}, "sites": [["Bi", "4i", 0.2785, 0, 0.3064], ["Cd", "2a", 0, 0, 0], ["Cd", "2c", 0, 0, 0.5], ["Se", "4i", 0.0841, 0, 0.7466], ["Se", "4i", 0.3575, 0, 0.5578], ["Br", "4i", 0.3685, 0, 0.9256]]}}, "notes_on_the_results": {"notes": ["Through its 5 Se, Bi shares edges with 4 Bi and 3 Cd, and corners with 4 Cd. Through its 2 Se and 4 Br, Cd1 shares edges with 2 Cd, and corners with 4 Bi and 2 Cd (Cd–Se–Cd 132°). Through its 6 Se, Cd2 shares edges with 6 Bi and 2 Cd, and corners with 4 Bi and 2 Cd (Cd–Se–Cd 132°).", "The formation energy is relative to rhombohedral Bi, hcp Cd, trigonal Se and solid Br₂.", "Another structure of this formula, a measured one (COD 4001495) in space group Pnma, lies 4 meV per atom below the crystal, which counts as a tie, and has nearly the same volume.", "No moments survive from a start with parallel spins.", "The band gap is direct, at the zone-boundary point k = (1, 0, 0). Here k is in the reciprocal axes of the conventional cell."], "on_the_method": {"known_error": "On compounds with a large volume per atom in our tests, it missed measured formation enthalpies by 0.06 eV per atom and volumes by 1.7% on average. Its competing phases and elements may have used any of our builds. Put on one zero, their energies agreed within 0.13 meV per atom in nine of ten, but about one magnetic run in fifty ended in another state."}}, "run_times": {"relaxation_and_ground_state": ["The learned potential PET-MAD, first guess at the structure, which DFT may not use (10 atoms): 12 s on 4 vCPUs (Intel Xeon).", "r²SCAN+rVV10 single point, 2 runs (10 atoms): 16 s (24 k-points) and 28 s (40 k-points, spin-polarised) on 4 vCPUs (Intel Xeon).", "r²SCAN+rVV10 single point (10 atoms, 144 k-points): 11 s on 16 vCPUs (Intel Xeon).", "r²SCAN+rVV10 relaxation (10 atoms, 40 k-points, 8 steps): 25 s on 16 vCPUs (Intel Xeon).", "r²SCAN+rVV10 single point with band energies (10 atoms, 40 k-points, bands at 98 k-points): 14 s on 16 vCPUs (Intel Xeon).", "r²SCAN+rVV10 single point with band energies, 2 runs (10 atoms, 40 k-points): 23 s (bands at 15 k-points) and 37 s (bands at 40 k-points) on 4 vCPUs (Intel Xeon).", "r²SCAN+rVV10+SOC single point with band energies, 2 runs (10 atoms, 24 k-points): 10 s (bands at 12 k-points) and 48 s (with a search for the band edges over many further k-points) on 16 vCPUs (Intel Xeon).", "Together these used 37 vCPU-minutes."]}}